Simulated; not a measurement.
{"formula": "Mo2TeSeS2", "space_group": "P3m1", "property": "relaxed structure and formation energy", "method": {"name": "r²SCAN+rVV10", "program": "dft", "known_error": "On layered crystals in our tests, it missed measured formation enthalpies by 0.08 eV per atom and volumes by 1.9% on average. Its competing phases and elements may have used any of our builds. Put on one zero, their energies agreed within 0.13 meV per atom in nine of ten, but about one magnetic run in fifty ended in another state."}, "notes": ["A learned potential took the relaxation's first steps, and DFT finished it. No distortion of lower symmetry was looked for, except any that an order of spins or orbitals brings, so the crystal may be unstable against one.", "The values with spin–orbit coupling rest on a further run, with no atom moved. All the others leave it out.", "The hull is built from a list of measured and predicted phases of these elements, in the same method. Most of those were relaxed by a learned potential and then loosely by DFT, which in a few left the potential's cell as it was.", "In our tests the cohesive energies of 22 transition metals missed by 0.4 eV per atom on average, and a compound carries its elements' errors in proportion.", "A label such as Mo1 counts that element's sites, in the structure's order."], "caution": "Some of these results are doubtful; see the notes after them.", "values": {"formation_energy_eV_per_atom": -0.705, "energy_above_hull_meV_per_atom": 56, "cohesive_energy_eV_per_atom": 4.6, "band_gap_eV": 0.0, "states_at_fermi_level_per_eV_per_atom": 0.07, "unenhanced_sommerfeld_coefficient_mJ_per_K2_per_mol_of_atoms": 0.16, "density_g_per_cm3": 6.27, "volume_Å3_per_atom": 20.41, "magnetic_order": "none", "formation_energy_with_spin_orbit_eV_per_atom": -0.701, "band_gap_with_spin_orbit_eV": 0.0, "states_at_fermi_level_with_spin_orbit_per_eV_per_atom": 0.07, "dimensions_of_bonding": 2, "is_polar": true, "nearest_neighbours_Å": {"Mo–S": 2.43, "Mo–Se": 2.52, "Mo–Te": 2.68}, "neighbours": {"Mo1 and Mo3": "6 S at 2.43 Å and 6 Mo at 3.29 Å [MoS₆ trigonal prism]", "Mo2": "6 Se at 2.52 Å and 6 Mo at 3.29 Å [MoSe₆ trigonal prism]", "Mo4": "6 Te (3 at 2.68 and 3 at 2.69 Å) and 6 Mo at 3.29 Å [MoTe₆ trigonal prism]", "Te1 and Te2": "3 Mo at 2.68 to 2.69 Å", "Se1 and Se2": "3 Mo at 2.52 Å", "S1, S2, S3 and S4": "3 Mo at 2.43 Å"}, "lowest_mixture_of_other_formulas": [{"formula": "MoS2", "space_group": "P6_3/mmc", "share_of_atoms": 0.375, "formation_energy_eV_per_atom": -0.991, "structure_is_from": "the Materials Project"}, {"formula": "Mo3Se4S2", "space_group": "Cmcm", "share_of_atoms": 0.375, "formation_energy_eV_per_atom": -0.834, "structure_is_from": "our own calculations"}, {"formula": "MoTe2", "space_group": "P6_3/mmc", "share_of_atoms": 0.25, "formation_energy_eV_per_atom": -0.306, "structure_is_from": "the Materials Project"}], "energy_above_that_mixture_meV_per_atom": 56}, "structure": {"cell": {"a": 3.289, "c": 26.134}, "sites": [["Mo", "1a", 0, 0, 0], ["Mo", "1a", 0, 0, 0.4768], ["Mo", "1b", "1/3", "2/3", 0.2343], ["Mo", "1b", "1/3", "2/3", 0.743], ["Te", "1a", 0, 0, 0.6704], ["Te", "1a", 0, 0, 0.8157], ["Se", "1b", "1/3", "2/3", 0.4132], ["Se", "1b", "1/3", "2/3", 0.5404], ["S", "1a", 0, 0, 0.1762], ["S", "1a", 0, 0, 0.2925], ["S", "1b", "1/3", "2/3", 0.0581], ["S", "1b", "1/3", "2/3", 0.9418]], "relaxed_in": "r²SCAN+rVV10", "before_relaxation": {"source": "a calculated one from the Alexandria database", "space_group": "P3m1", "cell": {"a": 3.308, "c": 28.794}, "sites": [["Mo", "1a", 0, 0, 0], ["Mo", "1a", 0, 0, 0.4785], ["Mo", "1b", "1/3", "2/3", 0.235], ["Mo", "1b", "1/3", "2/3", 0.7396], ["Te", "1a", 0, 0, 0.6731], ["Te", "1a", 0, 0, 0.8062], ["Se", "1b", "1/3", "2/3", 0.4201], ["Se", "1b", "1/3", "2/3", 0.5368], ["S", "1a", 0, 0, 0.182], ["S", "1a", 0, 0, 0.288], ["S", "1b", "1/3", "2/3", 0.053], ["S", "1b", "1/3", "2/3", 0.947]]}}, "notes_on_the_results": {"notes": ["The states at the Fermi level are averaged over about 0.1 eV. Its bands overlap so little that this average may be what gives it most of them, so they and the Sommerfeld coefficient are only rough.", "Through their 6 S, Mo1 and Mo3 each share edges with 6 Mo. Through its 6 Se, Mo2 shares edges with 6 Mo. Through its 6 Te, Mo4 shares edges with 6 Mo.", "The strongest bonds, judged by their lengths, form layers, and the shortest contact between those is S–S at 3.62 Å.", "The formation energy is relative to bcc Mo, trigonal Te, trigonal Se and orthorhombic S₈.", "Another structure of this formula, one from the Materials Project in space group P-6m2, lies 1 meV per atom below the crystal, which counts as a tie, and has nearly the same volume.", "No lower state came from starting with parallel or opposed spins.", "Any gap is under 0.05 eV, as the valence and conduction bands touch or nearly do.", "With spin–orbit coupling it has no gap, as the valence and conduction bands touch. Without it there is none, as they overlap by at least 0.02 eV.", "Its bands, in r²SCAN+rVV10, touch or overlap only slightly, and that functional can close a real gap."]}, "run_times": {"relaxation_and_ground_state": ["The learned potential PET-MAD, first guess at the structure, which DFT may not use (12 atoms): 17 s on 4 vCPUs (AMD EPYC).", "r²SCAN+rVV10 single point, 4 runs (12 atoms): from 14 s (144 k-points, light settings) to 33 s (49 k-points, spin-polarised) on 4 vCPUs (AMD EPYC), summing to 89 s.", "r²SCAN+rVV10 single point, 6 runs (spin-polarised, light settings): from 10 s (12 atoms, 144 k-points) to 56 s (24 atoms, 144 k-points) on 16 vCPUs (AMD EPYC), summing to 2.5 min.", "r²SCAN+rVV10 relaxation, 3 runs (12 atoms): from 13 s (225 k-points, 4 steps) to 24 s (144 k-points, 7 steps) on 16 vCPUs (AMD EPYC), summing to 52 s.", "r²SCAN+rVV10 single point with band energies, 3 runs (12 atoms, 225 k-points): from 14 s (bands at 89 k-points) to 48 s (bands at 388 k-points) on 16 vCPUs (AMD EPYC), summing to 82 s.", "r²SCAN+rVV10 single point with band energies (12 atoms, 225 k-points, bands at 11 k-points): 21 s on 4 vCPUs (AMD EPYC).", "r²SCAN+rVV10 single point with density of states (12 atoms, 144 k-points, 1,152-point k-mesh for the density of states): 14 s on 16 vCPUs (AMD EPYC).", "r²SCAN+rVV10+SOC single point with density of states (12 atoms, 144 k-points, 1,152-point k-mesh for the density of states): 50 s on 16 vCPUs (AMD EPYC).", "r²SCAN+rVV10+SOC single point with band energies (12 atoms, 144 k-points, bands at 12 k-points): 23 s on 16 vCPUs (AMD EPYC).", "Together these used 1.8 vCPU-hours."]}}